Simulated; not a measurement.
{"formula": "HgI2Cl", "space_group": "P1", "property": "spin–orbit splittings at the band edges", "method": {"name": "r²SCAN with spin–orbit coupling", "program": "dft", "known_error": "In our tests on 11 semiconductors with no atom heavier than tellurium, r²SCAN's split-off energies were typically 5% under the measured ones (in Carrier and Wei, arXiv:cond-mat/0403409), while its gaps are usually too narrow, and its spin splittings have had only one test against measurement (Sakano et al., arXiv:1205.3005)."}, "notes": ["The bands, and so the gap, were made self-consistent with spin–orbit coupling, with no atom moved.", "Coordinates of k are in the reciprocal axes of the conventional cell.", "The remaining notes are on the crystal's structure and ground state.", "In a crystal of molecules, the gap in r²SCAN+rVV10 was typically 35 to 45% narrower than by G₀W₀ in our tests.", "With spin–orbit coupling a gap in r²SCAN+rVV10 is usually too narrow, so it needn't be nearer the real one than the gap without."], "caution": "The crystal's structure or ground state is in some doubt; see the notes after the results.", "structure": {"cell": {"a": 6.689, "b": 7.093, "c": 7.274, "alpha": 64.09, "beta": 73.97, "gamma": 69.17}, "sites": [["Hg", "1a", 0, 0, 0], ["Hg", "1a", 0.3905, 0.4131, 0.8241], ["I", "1a", 0.3678, 0.8289, 0.613], ["I", "1a", 0.5077, 0.3645, 0.3336], ["I", "1a", 0.9307, 0.4178, 0.7835], ["I", "1a", 0.9012, 0.0854, 0.4526], ["Cl", "1a", 0.0386, 0.6274, 0.1833], ["Cl", "1a", 0.4895, 0.0326, 1.0077]], "relaxed_in": "r²SCAN+rVV10", "starting_structure": "a calculated one from the Alexandria database"}, "values": {"r²SCAN_gap_without_the_coupling_eV": 2.04, "r²SCAN_gap_with_the_coupling_eV": 1.81, "valence_top_at": "near k = (0.46, 0.37, 0.54)", "conduction_bottom_at": "near k = (0.19, 0, 0.17)", "valence_spin_splitting_meV": 83, "valence_spin_splitting_coefficient_α_eV_Å": 0.41, "conduction_spin_splitting_meV": 60}, "ground_state": {"method": "r²SCAN+rVV10", "program": "dft", "energy_above_hull_meV_per_atom": 28, "magnetic_order": "none"}, "notes_on_the_results": {"notes": ["Without the coupling, neither edge is a threefold level that lies clear of the other bands, so no split-off energy is given.", "Spins at the valence edge: the band's two branches lie 83 meV apart. The edge lies 0.146 Å⁻¹ from the zone-boundary point k = (0.5, 0.5, 0.5), where time reversal makes them meet, and 29 meV higher than the band there. Near that point they part by 2αk, with a linear coefficient α of 0.41 eV Å roughly along [3 2 −3], 0.12 roughly along [2 0 3], and next to nothing at right angles to both. The spins keep mostly to one axis, roughly along [2 −2 1]. Their component along it makes up 98% of their squared length, with each direction of k weighted by its splitting squared. But the spin–orbit field that splits the branches keeps less to one axis than the spins do, since they follow it more fully along some axes than along others. The field's share, which is the largest α² over the sum of α² along α's three principal axes, is 92%, and counts as the overall share. Rashba's pattern makes up 43% of the spins' squared length, with the same weights.", "Spins at the conduction edge: the band's two branches lie 60 meV apart, with their spins roughly along [0 1 −3]. The edge is a valley away from the k-points at which time reversal makes them meet, so it has no linear coefficient. Of such points the band comes nearest to the edge at the zone-boundary point k = (0, 0, 0.5), 93 meV higher, near which its branches part by 2αk, with α of 0.26 eV Å roughly along [0 3 −2], 0.10 roughly along [3 −1 0], and next to nothing at right angles to both.", "The remaining notes are on the crystal's structure and ground state.", "The crystal's relaxation moved far from the starting structure."]}, "run_times": {"this_property": ["r²SCAN single point (8 atoms, 36 k-points): 23 s on 4 vCPUs (Intel Xeon).", "r²SCAN single point (8 atoms, 150 k-points): 16 s on 16 vCPUs (Intel Xeon).", "r²SCAN single point with band energies (8 atoms, 36 k-points, bands at 156 k-points): 19 s on 16 vCPUs (Intel Xeon).", "r²SCAN single point with band energies, 2 runs (8 atoms, 36 k-points): 36 s (bands at 30 k-points) and 62 s (bands at 76 k-points) on 4 vCPUs (Intel Xeon).", "r²SCAN+SOC single point with band energies (8 atoms, 36 k-points, with a search for the band edges over many further k-points): 2.0 min on 16 vCPUs (Intel Xeon).", "Together these used 50 vCPU-minutes."]}}